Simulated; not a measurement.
{"formula": "Ti2Ge3Si", "space_group": "Pmma", "property": "shifts of the vibrations at Γ with pressure", "method": {"name": "harmonic modes at Γ, from force constants by perturbation theory in r²SCAN, in cells with 2% less and more volume, with the shape and atoms relaxed", "program": "The DFT code, with our own scripts for the modes and their slopes", "known_error": "In our only test on a metal, Sb, the slope was nearly twice the measured one, while in 14 insulators without moments, half of 62 measured slopes, all under 10 cm⁻¹ per GPa, were met within 0.4."}, "notes": ["A Grüneisen parameter is −d ln ν/d ln V, and a slope is that times the frequency over the bulk modulus, both at zero pressure and 0 K.", "In our tests, two codes' Grüneisen parameters differed by up to 0.15 for lines above 170 cm⁻¹, and mostly by up to 0.4 for those from 90 to 150, and none under 90 was compared. For a line near 90 cm⁻¹ that pressure softens fast, they were −5.9 and −4.4.", "The k-points can move a metal's low modes far: in our tests a denser mesh raised one by half in one metal, and made a large imaginary one real in another."], "caution": "Some of these results are doubtful; see the notes after them.", "structure": {"cell": {"a": 3.639, "b": 3.61, "c": 14.252}, "sites": [["Ti", "2e", 0.25, 0, 0.1079], ["Ti", "2f", 0.25, 0.5, 0.6076], ["Ge", "2e", 0.25, 0, 0.4379], ["Ge", "2e", 0.25, 0, 0.7497], ["Ge", "2f", 0.25, 0.5, 0.9379], ["Si", "2f", 0.25, 0.5, 0.2499]], "relaxed_in": "r²SCAN", "starting_structure": "an ordered model of a disordered alloy, made by putting other elements into a structure from the Materials Project or the Crystallography Open Database and relaxing it with the learned potential PET-OMat"}, "values": {"highest_mode_slope_cm-1_per_GPa": 3.5, "highest_mode_gruneisen_parameter": 1.36, "least_gruneisen_parameter_of_modes_from_50_cm-1": 1.15, "modes": [{"frequency_cm-1": 68, "symmetry": "B3g", "allowed_in": "Raman", "gruneisen_parameter": 2.3, "slope_cm-1_per_GPa": 1.3, "kinetic_energy_and_motion": "Ge 66%, Ti 23%"}, {"frequency_cm-1": 85, "symmetry": "B2g", "allowed_in": "Raman", "gruneisen_parameter": 1.9, "slope_cm-1_per_GPa": 1.4, "kinetic_energy_and_motion": "Ge 61%, Ti 23%, Si 17%"}, {"frequency_cm-1": 87, "symmetry": "B3u", "allowed_in": "infrared", "gruneisen_parameter": 1.4, "slope_cm-1_per_GPa": 1.1, "kinetic_energy_and_motion": "Ge 72%, Ti 28%"}, {"frequency_cm-1": 88, "symmetry": "B2u", "allowed_in": "infrared", "gruneisen_parameter": 1.4, "slope_cm-1_per_GPa": 1.1, "kinetic_energy_and_motion": "Ge 72%, Ti 28%"}, {"frequency_cm-1": 109, "symmetry": "B1u", "allowed_in": "infrared", "gruneisen_parameter": 1.5, "slope_cm-1_per_GPa": 1.4, "kinetic_energy_and_motion": "Ge 95%"}, {"frequency_cm-1": 111, "symmetry": "B3g", "allowed_in": "Raman", "gruneisen_parameter": 1.7, "slope_cm-1_per_GPa": 1.6, "kinetic_energy_and_motion": "Ge 76%, Ti 24%"}, {"frequency_cm-1": 117, "symmetry": "Ag", "allowed_in": "Raman", "gruneisen_parameter": 1.9, "slope_cm-1_per_GPa": 1.9, "kinetic_energy_and_motion": "Ge 52%, Ti 39%"}, {"frequency_cm-1": 133, "symmetry": "B3u", "allowed_in": "infrared", "gruneisen_parameter": 1.5, "slope_cm-1_per_GPa": 1.7, "kinetic_energy_and_motion": "Ge 85%"}, {"frequency_cm-1": 134, "symmetry": "B2u", "allowed_in": "infrared", "gruneisen_parameter": 1.6, "slope_cm-1_per_GPa": 1.8, "kinetic_energy_and_motion": "Ge 85%"}, {"frequency_cm-1": 135, "symmetry": "B3g", "allowed_in": "Raman", "gruneisen_parameter": 1.5, "slope_cm-1_per_GPa": 1.7, "kinetic_energy_and_motion": "Ge 86%"}, {"frequency_cm-1": 147, "symmetry": "B1u", "allowed_in": "infrared", "gruneisen_parameter": 1.5, "slope_cm-1_per_GPa": 1.9, "kinetic_energy_and_motion": "Ge 76%, Ti 22%"}, {"frequency_cm-1": 156, "symmetry": "B2g", "allowed_in": "Raman", "gruneisen_parameter": 1.8, "slope_cm-1_per_GPa": 2.3, "kinetic_energy_and_motion": "Ti 52%, Ge 48%"}, {"frequency_cm-1": 167, "symmetry": "B2g", "allowed_in": "Raman", "gruneisen_parameter": 1.6, "slope_cm-1_per_GPa": 2.3, "kinetic_energy_and_motion": "Ge 58%, Ti 39%"}, {"frequency_cm-1": 198, "symmetry": "Ag", "allowed_in": "Raman", "gruneisen_parameter": 1.2, "slope_cm-1_per_GPa": 2.0, "kinetic_energy_and_motion": "Ge 92%; stretches Ge–Ge"}, {"frequency_cm-1": 198, "symmetry": "Ag", "allowed_in": "Raman", "gruneisen_parameter": 1.28, "slope_cm-1_per_GPa": 2.2, "kinetic_energy_and_motion": "Ge 98%; stretches Ge–Ge"}, {"frequency_cm-1": 204, "symmetry": "B1u", "allowed_in": "infrared", "gruneisen_parameter": 1.15, "slope_cm-1_per_GPa": 2.0, "kinetic_energy_and_motion": "Ge 53%, Si 28%, Ti 18%"}, {"frequency_cm-1": 208, "symmetry": "Ag", "allowed_in": "Raman", "gruneisen_parameter": 1.32, "slope_cm-1_per_GPa": 2.3, "kinetic_energy_and_motion": "Ge 51%, Si 34%, Ti 15%"}, {"frequency_cm-1": 253, "symmetry": "B1u", "allowed_in": "infrared", "gruneisen_parameter": 1.49, "slope_cm-1_per_GPa": 3.2, "kinetic_energy_and_motion": "Ti 95%"}, {"frequency_cm-1": 263, "symmetry": "Ag", "allowed_in": "Raman", "gruneisen_parameter": 1.76, "slope_cm-1_per_GPa": 4.0, "kinetic_energy_and_motion": "Ti 99%"}, {"frequency_cm-1": 265, "symmetry": "B3g", "allowed_in": "Raman", "gruneisen_parameter": 1.59, "slope_cm-1_per_GPa": 3.6, "kinetic_energy_and_motion": "Ti 52%, Ge 32%, Si 17%; stretches Ge–Si"}, {"frequency_cm-1": 268, "symmetry": "B2u", "allowed_in": "infrared", "gruneisen_parameter": 1.75, "slope_cm-1_per_GPa": 4.0, "kinetic_energy_and_motion": "Ti 37%, Ge 34%, Si 29%; stretches Ge–Si"}, {"frequency_cm-1": 269, "symmetry": "B3u", "allowed_in": "infrared", "gruneisen_parameter": 1.63, "slope_cm-1_per_GPa": 3.8, "kinetic_energy_and_motion": "Ti 42%, Ge 34%, Si 24%; stretches Ge–Si"}, {"frequency_cm-1": 277, "symmetry": "B3g", "allowed_in": "Raman", "gruneisen_parameter": 1.8, "slope_cm-1_per_GPa": 4.3, "kinetic_energy_and_motion": "Ti 72%, Ge 26%"}, {"frequency_cm-1": 283, "symmetry": "B2g", "allowed_in": "Raman", "gruneisen_parameter": 1.69, "slope_cm-1_per_GPa": 4.1, "kinetic_energy_and_motion": "Si 52%, Ge 39%; stretches Ge–Si"}, {"frequency_cm-1": 285, "symmetry": "B3u", "allowed_in": "infrared", "gruneisen_parameter": 1.72, "slope_cm-1_per_GPa": 4.2, "kinetic_energy_and_motion": "Ti 72%, Ge 28%"}, {"frequency_cm-1": 288, "symmetry": "B2u", "allowed_in": "infrared", "gruneisen_parameter": 1.85, "slope_cm-1_per_GPa": 4.6, "kinetic_energy_and_motion": "Ti 70%, Ge 26%"}, {"frequency_cm-1": 292, "symmetry": "B3g", "allowed_in": "Raman", "gruneisen_parameter": 1.74, "slope_cm-1_per_GPa": 4.3, "kinetic_energy_and_motion": "Si 60%, Ti 25%; stretches Ge–Si"}, {"frequency_cm-1": 292, "symmetry": "B2u", "allowed_in": "infrared", "gruneisen_parameter": 1.97, "slope_cm-1_per_GPa": 4.9, "kinetic_energy_and_motion": "Si 48%, Ti 33%, Ge 19%; stretches Ge–Si"}, {"frequency_cm-1": 294, "symmetry": "B2g", "allowed_in": "Raman", "gruneisen_parameter": 1.85, "slope_cm-1_per_GPa": 4.7, "kinetic_energy_and_motion": "Ge 53%, Ti 42%; stretches Ge–Ge"}, {"frequency_cm-1": 296, "symmetry": "B3u", "allowed_in": "infrared", "gruneisen_parameter": 1.68, "slope_cm-1_per_GPa": 4.2, "kinetic_energy_and_motion": "Si 55%, Ti 28%, Ge 17%; stretches Ge–Si"}, {"frequency_cm-1": 298, "symmetry": "B2g", "allowed_in": "Raman", "gruneisen_parameter": 1.64, "slope_cm-1_per_GPa": 4.2, "kinetic_energy_and_motion": "Ge 42%, Ti 35%, Si 23%"}, {"frequency_cm-1": 300, "symmetry": "B1u", "allowed_in": "infrared", "gruneisen_parameter": 1.41, "slope_cm-1_per_GPa": 3.6, "kinetic_energy_and_motion": "Si 61%, Ti 33%"}, {"frequency_cm-1": 305, "symmetry": "Ag", "allowed_in": "Raman", "gruneisen_parameter": 1.36, "slope_cm-1_per_GPa": 3.5, "kinetic_energy_and_motion": "Si 53%, Ti 40%"}], "bulk_modulus_GPa": 117, "percent_change_of_axes_for_1_percent_of_volume": {"a": 0.23, "b": 0.28, "c": 0.49}}, "ground_state": {"method": "r²SCAN", "program": "dft", "energy_above_hull_meV_per_atom": 54, "magnetic_order": "none"}, "notes_on_the_results": {"notes": ["If it's really a metal, free electrons largely hide the infrared lines.", "A separate calculation of its harmonic spectrum, by frozen waves, found no imaginary mode at its own wavevectors."]}, "run_times": {"this_property": ["r²SCAN relaxation in a fixed cell, 6 runs (12 atoms, 504 k-points): from 14 s (2 steps) to 28 s (3 steps) on 16 vCPUs (AMD EPYC), summing to 2.1 min.", "r²SCAN DFPT Γ-point phonons with their ground state, 3 runs (12 atoms, 504 k-points): 16 to 23 min each on 16 vCPUs (AMD EPYC), summing to 61 min.", "Together these used 17 vCPU-hours."]}}